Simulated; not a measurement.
{"formula": "Sr11CaSb9", "space_group": "Iba2", "property": "relaxed structure and formation energy", "method": {"name": "r²SCAN+rVV10", "program": "dft"}, "notes": ["A learned potential took the relaxation's first steps, and DFT finished it. No distortion of lower symmetry was looked for, except any that an order of spins or orbitals brings, so the crystal may be unstable against one.", "The values with spin–orbit coupling rest on a further run, with no atom moved. All the others leave it out.", "The hull is built from a list of measured and predicted phases of these elements, in the same method. Most of those were relaxed by a learned potential and then loosely by DFT, which in a few left the potential's cell as it was.", "The states at the Fermi level are averaged over about 0.1 eV.", "A label such as Sr1 counts that element's sites, in the structure's order.", "The formation energy is relative to fcc Sr (ferromagnetic in r²SCAN+rVV10, unlike the real metal; the moments lower that metal by about 8 meV per Sr atom), fcc Ca and rhombohedral Sb.", "Our list of phases has no other structure of this formula, so none was compared."], "structure": {"cell": {"a": 12.53, "b": 13.341, "c": 17.479}, "sites": [["Sr", "4a", 0, 0, 0], ["Sr", "8c", 0.0784, 0.2782, 0.0028], ["Sr", "8c", 0.0861, 0.2767, 0.6853], ["Sr", "8c", 0.1681, 0.1833, 0.3439], ["Sr", "8c", 0.1835, 0.4434, 0.4741], ["Sr", "8c", 0.1853, 0.4422, 0.2141], ["Ca", "4a", 0, 0, 0.2292], ["Sb", "4b", 0, 0.5, 0.095], ["Sb", "8c", 0.0324, 0.3969, 0.8431], ["Sb", "8c", 0.1308, 0.1216, 0.8477], ["Sb", "8c", 0.1579, 0.1492, 0.155], ["Sb", "8c", 0.1719, 0.1697, 0.5294]], "relaxed_in": "r²SCAN+rVV10", "before_relaxation": {"source": "a guess, made by putting other elements into another crystal's structure, and relaxing or resizing it with learned potentials", "space_group": "Iba2", "cell": {"a": 12.629, "b": 13.465, "c": 17.568}, "sites": [["Sr", "4a", 0, 0, 0], ["Sr", "8c", 0.0814, 0.2778, 0.0071], ["Sr", "8c", 0.0885, 0.2766, 0.687], ["Sr", "8c", 0.1664, 0.1873, 0.3471], ["Sr", "8c", 0.1854, 0.4439, 0.4787], ["Sr", "8c", 0.1861, 0.4454, 0.2172], ["Ca", "4a", 0, 0, 0.235], ["Sb", "4b", 0, 0.5, 0.0981], ["Sb", "8c", 0.0325, 0.3981, 0.8462], ["Sb", "8c", 0.1331, 0.124, 0.8505], ["Sb", "8c", 0.1558, 0.1488, 0.161], ["Sb", "8c", 0.1693, 0.1704, 0.5295]]}}, "values": {"formation_energy_eV_per_atom": -1.244, "energy_above_hull_meV_per_atom": 13, "cohesive_energy_eV_per_atom": 3.57, "band_gap_eV": 0.0, "states_at_fermi_level_per_eV_per_atom": 0.35, "unenhanced_sommerfeld_coefficient_mJ_per_K2_per_mol_of_atoms": 0.81, "density_g_per_cm3": 4.77, "volume_Å3_per_atom": 34.78, "magnetic_order": "none", "formation_energy_with_spin_orbit_eV_per_atom": -1.246, "band_gap_with_spin_orbit_eV": 0.0, "states_at_fermi_level_with_spin_orbit_per_eV_per_atom": 0.32, "dimensions_of_bonding": 3, "is_polar": true, "nearest_neighbours_Å": {"Sb–Sb": 2.87, "Ca–Sb": 3.09, "Sr–Sb": 3.17}, "neighbours": {"Sr1": "6 Sb (2 at 3.17, 2 at 3.52 and 2 at 3.90 Å), 4 Sr (2 at 3.84 and 2 at 4.06 Å) and 1 Ca at 4.01 Å", "Sr2": "6 Sb at 3.24 to 3.51 Å and 4 Sr at 3.80 to 3.99 Å", "Sr3": "6 Sb at 3.26 to 3.56 Å, 5 Sr at 3.80 to 4.18 Å and 1 Ca at 3.92 Å", "Sr4": "7 Sb at 3.25 to 4.09 Å, 1 Ca at 3.80 Å and 9 Sr at 4.14 to 4.40 Å", "Sr5": "7 Sb at 3.21 to 3.93 Å and 5 Sr at 3.97 to 4.23 Å", "Sr6": "7 Sb at 3.21 to 4.06 Å, 4 Sr at 3.98 to 4.14 Å and 1 Ca at 4.03 Å", "Ca": "4 Sb (2 at 3.09 and 2 at 3.10 Å) and 7 Sr at 3.80 to 4.03 Å", "Sb1": "8 Sr (4 at 3.21, 2 at 3.51 and 2 at 3.54 Å)", "Sb2": "1 Sb at 2.87 Å and 8 Sr at 3.26 to 3.90 Å [1 more Sb at 3.87 Å]", "Sb3 and Sb4": "1 Ca at 3.09 to 3.10 Å, 8 Sr at 3.32 to 4.09 Å and 1 Sb at 3.87 to 3.90 Å", "Sb5": "8 Sr at 3.17 to 3.98 Å and 1 Sb at 3.90 Å"}, "lowest_mixture_of_other_formulas": [{"formula": "Sr4Sb3", "space_group": "Pbam", "share_of_atoms": 0.667, "formation_energy_eV_per_atom": -1.261, "structure_is_from": "OQMD"}, {"formula": "Sr5Sb4", "space_group": "Cmce", "share_of_atoms": 0.214, "formation_energy_eV_per_atom": -1.254, "structure_is_by_analogy": true}, {"formula": "SrCa2Sb2", "space_group": "P-3m1", "share_of_atoms": 0.119, "formation_energy_eV_per_atom": -1.244, "structure_is_by_analogy": true}], "energy_above_that_mixture_meV_per_atom": 13}, "notes_on_the_results": {"notes": ["The relaxed crystal is itself among the listed phases, one built by analogy with a form of Sr₁₁InSb₉.", "No lower state came from starting with parallel or opposed spins.", "Its Fermi level lies about 0.3 eV below a gap of about 1.1 eV, with 2 holes between them for every 42 atoms."], "on_the_method": {"known_error": "On compounds with a large volume per atom in our tests, it missed measured formation enthalpies by 0.06 eV per atom and volumes by 1.7% on average. Its competing phases and elements may have used any of our builds. Put on one zero, their energies agreed within 0.13 meV per atom in nine of ten, but about one magnetic run in fifty ended in another state."}}, "run_times": {"relaxation_and_ground_state": ["The learned potential PET-MAD, first guess at the structure, which DFT may not use (42 atoms): 10 s on 4 vCPUs (AMD EPYC).", "r²SCAN+rVV10 single point, 12 runs: from 16 s (42 atoms, 3×3×3 k-mesh, light settings) to 65 s (42 atoms, 3×3×3 k-mesh, spin-polarised, light settings) on 16 vCPUs, summing to 7.9 min.", "r²SCAN+rVV10 relaxation (42 atoms, 3×3×3 k-mesh, 7 steps): 2.0 min on 16 vCPUs (Intel Xeon).", "r²SCAN+rVV10 single point with band energies (42 atoms, 45 k-points, bands at 53 k-points): 99 s on 16 vCPUs (AMD EPYC).", "r²SCAN+rVV10 single point with density of states (42 atoms, 16 k-points, 128-point k-mesh for the density of states): 49 s on 16 vCPUs (AMD EPYC).", "r²SCAN+rVV10+SOC single point with density of states (42 atoms, 16 k-points, 128-point k-mesh for the density of states): 2.8 min on 16 vCPUs (AMD EPYC).", "Together these used 4.1 vCPU-hours."]}}